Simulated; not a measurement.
{"property": "how strain changes a hop's barrier", "host": "zinc-blende CdTe", "formula": "CdTe", "defect": "an interstitial Na", "symbol": "Na_i", "method": "Plane-wave PAW DFT, in a supercell of 256 sites with one k-point away from Γ, Gaussian smearing of 0.01 eV and no symmetry, at 0 K and without vibrations, dispersion or spin–orbit coupling. The starts are the lowest form and the highest saddle of the lowest path for long-range travel that a search with elastic bands had found in r²SCAN, without strain and with an older build. r²SCAN relaxed the atoms to 0.005 eV/Å without strain, and to 0.01 at each strain of the series. The saddle, to twice those forces, came from a minimum-mode search that tested its curvature and order once but not its ends, and was mostly followed by relaxations across that mode and our own Newton steps along it. HSE06 and PBEsol each moved the atoms again, without strain. Each method has its own lattice and elastic constants, and its cutoff's middle is 450 eV in r²SCAN, 390 eV in HSE06 and 390 eV in PBEsol. Each relaxed cell was searched for lower electronic states. A strained one starts from the unstrained structure and magnetic order, so another form may come lower under strain. Dipoles come from the stress less the perfect supercell's, averaged over the defect's own symmetry. Charged formation energies have Kumagai and Oba's correction, with r²SCAN's static permittivity and its slope in the strain. Their dipoles take the band edge's own slope, in place of the program's estimated offset. A barrier is a plain difference of energies.", "known_error": "This kind missed its check against measurements. The main methods missed five measured migration volumes, all small, by 93% of their mean size on average. Only one was in a host with a gap, germanium, where r²SCAN has the right sign but over twice the size. No saddle's anisotropy was checked. A migration volume can depend on the supercell's size, mostly in oxides and Ge. In r²SCAN a larger supercell changed 13 of 77 migration volumes by over 10% and 0.5 Å³, with a median of 19% among those. Ten of them were among the 32 in oxides, and two among the five in Ge.", "definitions": "Strain and stress are positive in tension. The conventional cell's a lies along x and its b in the plane of x and y, and tensors are listed as xx, yy, zz, yz, xz and xy. The elastic dipole is minus the formation energy's slope in the strain, with the atoms' chemical potentials fixed. The relaxation volume is that energy's slope in the pressure, where 1 Å³ is 6.24 meV/GPa. It's the crystal's change of volume at a fixed number of sites. An atom's listed neighbours are only its nearest, and may leave out bonds that are over about a tenth longer. A charged defect's values depend on where its electrons go, and have the Fermi level tied to the valence band's top unless they name the conduction band. Where a strain splits either edge, dipoles and slopes take its mean. The barrier is the saddle's energy over the lowest form's, which needn't lie beside it, and leaves out the defect's formation. The migration dipole is the saddle's less the mean over the lowest form's orientations, and a positive migration volume means that pressure raises the barrier. Under biaxial strain the crystal is a film on the named plane with a free face, and under uniaxial stress a bar along the named direction with free sides, both by linear elasticity. Slopes are for the printed orientation under each equivalent plane or direction. The series takes at each sign the one that lowers the energy most, as if the defect could turn, and does so for the form and the saddle separately, so it gives the easiest copy of this hop, which needn't be enough for long-range travel. The barrier's slopes hold only while a strain splits the lowest form's orientations by less than kT.", "notes": ["Another form lay within 0.15 eV of the lowest, and could fall below it under strain.", "This charge needn't be the stable one at a given Fermi level."], "host_crystal": {"space_group": "F-43m", "a_b_c_Å": {"r²SCAN": [6.557, 6.557, 6.557], "HSE06": [6.564, 6.564, 6.564], "PBEsol": [6.489, 6.489, 6.489]}, "volume_per_atom_Å3": {"r²SCAN": 35.25, "HSE06": 35.35, "PBEsol": 34.16}, "bulk_modulus_GPa": {"r²SCAN": 40, "HSE06": 40, "PBEsol": 41}, "elastic_constants_in_r²SCAN_GPa": {"C11": 52, "C12": 35, "C44": 20}, "band_gap_eV": {"r²SCAN": 1.17, "HSE06": 1.5, "PBEsol": 0.65}, "gap_under_pressure_meV_per_GPa": {"r²SCAN": 79.7, "HSE06": 86.0, "PBEsol": 70.5}}, "lowest_form": {"charge": 1, "net_spin_μB": 0, "structure_in_r²SCAN": {"point_group_within_0.04_Å": "-43m", "in_words": "One Na lies between the sites, with 4 Cd at 3.08 Å and 6 Te at 3.25 Å.", "nearest_atoms_Å": ["Na 0.00 0.00 0.00", "Cd 1.78 -1.77 1.78", "Cd -1.78 1.78 1.78", "Cd -1.78 -1.77 -1.78", "Cd 1.78 1.78 -1.78", "Te -3.25 0.00 0.00", "Te 0.00 -3.25 0.00", "Te 3.25 0.00 0.00", "Te 0.00 3.25 0.00", "Te 0.00 0.00 3.25", "Te 0.00 0.00 -3.25"]}, "Bader_charges_and_volumes_in_r²SCAN": "Na +0.83 e and 9.2 Å³; the perfect host's Cd +0.62 e and 24.9 Å³; the perfect host's Te -0.62 e and 45.6 Å³", "elastic_dipole_eV": {"r²SCAN": [4.1, 4.1, 4.1, 0.0, 0.0, 0.0], "HSE06": [4.0, 4.0, 4.0, 0.0, 0.0, 0.0], "PBEsol": [4.3, 4.3, 4.3, 0.0, 0.0, 0.0]}, "relaxation_volume_Å3": {"r²SCAN": 16.1, "HSE06": 16.2, "PBEsol": 16.7}, "relaxation_volume_with_the_Fermi_level_at_the_conduction_band_Å3": {"r²SCAN": 28.9, "HSE06": 30.0, "PBEsol": 27.9}}, "saddle": {"charge": 1, "net_spin_μB": 0, "structure_in_r²SCAN": {"point_group_within_0.04_Å": "3m", "in_words": "One Na lies between the sites, with 3 Te at 2.84 Å and 3 Cd at 3.00 Å.", "nearest_atoms_Å": ["Na 0.00 0.00 0.00", "Te -0.96 2.50 -0.96", "Te -0.96 -0.96 2.50", "Te 2.50 -0.96 -0.96", "Cd 0.88 0.88 -2.73", "Cd 0.88 -2.73 0.88", "Cd -2.73 0.88 0.88"]}, "Bader_charges_and_volumes_in_r²SCAN": "Na +0.81 e and 9.6 Å³", "elastic_dipole_eV": {"r²SCAN": [6.2, 6.2, 6.2, -1.2, -1.2, -1.2], "HSE06": [6.2, 6.2, 6.2, -1.2, -1.2, -1.2], "PBEsol": [6.2, 6.2, 6.2, -1.2, -1.2, -1.2]}, "relaxation_volume_Å3": {"r²SCAN": 24.6, "HSE06": 25.0, "PBEsol": 24.1}, "relaxation_volume_with_the_Fermi_level_at_the_conduction_band_Å3": {"r²SCAN": 37.3, "HSE06": 38.8, "PBEsol": 35.4}}, "hop": {"largest_moves_between_its_ends": "Na by (1.6, 1.6, 1.6) Å", "barrier_eV": {"r²SCAN": 0.6, "HSE06": 0.58, "PBEsol": 0.6}, "migration_dipole_eV": {"r²SCAN": [2.1, 2.1, 2.1, -1.2, -1.2, -1.2], "HSE06": [2.2, 2.2, 2.2, -1.2, -1.2, -1.2], "PBEsol": [1.9, 1.9, 1.9, -1.2, -1.2, -1.2]}, "migration_volume_Å3": {"r²SCAN": 8.5, "HSE06": 8.8, "PBEsol": 7.5}, "slopes_of_the_barrier": {"meV_per_%_of_biaxial_strain": {"(0 0 1), (0 1 0), (1 0 0)": {"r²SCAN": -14, "HSE06": -15, "PBEsol": -13}}, "meV_per_%_of_strain_under_uniaxial_stress": {"[1 1 0], [0 1 1], [1 0 1]": {"r²SCAN": 5, "HSE06": 5, "PBEsol": 6}, "[1 -1 0], [1 0 -1], [0 1 -1]": {"r²SCAN": -19, "HSE06": -20, "PBEsol": -18}}}, "classical_rates_with_an_assumed_prefactor_of_1e13_per_s": {"at_400_°C": {"log10_of_hops_per_s": {"r²SCAN": 8.5, "HSE06": 8.7, "PBEsol": 8.5}, "factor_at_1_GPa_of_pressure": {"r²SCAN": 0.4, "HSE06": 0.39, "PBEsol": 0.45}, "range_of_the_methods_in_decades": 0.2}}}, "agreement_of_the_methods": "Each of the defect's volumes and slopes has 3 methods. Of the 7 that aren't close to zero, they agree on every sign, and their range is a median 7% of the largest size.", "series_in_r²SCAN": {"hydrostatic_pressure": {"volume_change_%": [-1.5, 0.0, 1.5], "pressure_GPa": [0.63, 0.0, -0.58], "lowest_form": {"mean_distance_from_Na_to_its_4_nearest_Cd_Å": [3.064, 3.077, 3.09]}, "saddle": {"mean_distance_from_Na_to_its_3_nearest_Te_Å": [2.831, 2.841, 2.851]}, "barrier_eV": [0.631, 0.599, 0.567]}, "biaxial_strain_on_(0 0 1)_unless_another_is_named": {"strain_%": [-2.0, -1.0, 0.0, 1.0, 2.0], "stress_GPa": [-0.84, -0.41, 0.0, 0.38, 0.74], "volume_change_per_unit_strain": 0.65, "lowest_form": {"mean_distance_from_Na_to_its_4_nearest_Cd_Å": [3.066, 3.071, 3.077, 3.081, 3.086]}, "saddle": {"mean_distance_from_Na_to_its_3_nearest_Te_Å": [2.833, 2.837, 2.841, 2.845, 2.85]}, "barrier_eV": [0.622, 0.612, 0.599, 0.584, 0.567]}, "uniaxial_stress_along_[1 1 0]_unless_another_is_named": {"strain_%": [-1.0, 0.0, 1.0], "stress_GPa": [-0.4, 0.0, 0.39], "volume_change_per_unit_strain": 0.33, "lowest_form": {"mean_distance_from_Na_to_its_4_nearest_Cd_Å": [3.074, 3.077, 3.079]}, "saddle": {"direction": ["[1 1 0]", null, "[1 -1 0]"], "mean_distance_from_Na_to_its_3_nearest_Te_Å": [2.841, 2.841, 2.846]}, "barrier_eV": [0.593, 0.599, 0.58]}}, "run_times": ["r²SCAN relaxation and search for lower states of the perfect supercell, in the DFT code (256 atoms): 874 s on 32 vCPUs (Intel Xeon).", "r²SCAN relaxation and search for lower states, in the DFT code (257 atoms): 713 s on 32 vCPUs (Intel Xeon 6975P-C).", "r²SCAN relaxations and searches for lower states under strain of the perfect supercell, in the DFT code, 4 runs (256 atoms): 649 to 2,309 s each on 32 vCPUs (AMD EPYC, AMD EPYC 9755).", "r²SCAN relaxations and searches for lower states under strain, in the DFT code (257 atoms): 6,300 s on 32 vCPUs (Intel Xeon Platinum 8488C).", "r²SCAN saddle search and search for lower states, in the DFT code (257 atoms): 2,168 s on 32 vCPUs (Intel Xeon 6975P-C).", "r²SCAN saddle searches and searches for lower states under strain, in the DFT code (257 atoms): 5,424 s on 32 vCPUs (Intel Xeon 6975P-C).", "HSE06 relaxation and search for lower states of the perfect supercell, in the DFT code (256 atoms): 171 s on one H100.", "HSE06 relaxation and search for lower states, in the DFT code (257 atoms): 169 s on one H100.", "HSE06 saddle search and search for lower states, in the DFT code (257 atoms): 169 s on one H100.", "PBEsol relaxation and search for lower states of the perfect supercell, in the DFT code (256 atoms): 576 s on 32 vCPUs (AMD EPYC 9755).", "PBEsol relaxation and search for lower states, in the DFT code (257 atoms): 511 s on 32 vCPUs (Intel Xeon 6975P-C).", "PBEsol saddle search and search for lower states, in the DFT code (257 atoms): 1,045 s on 32 vCPUs (Intel Xeon Platinum 8488C)."]}